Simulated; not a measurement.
{"formula": "MnFeIr6", "space_group": "P4/mmm", "property": "orbital make-up of the electronic states", "method": {"name": "r²SCAN, with Löwdin's projections of the states", "program": "our DFT code", "known_error": "In our tests on 61 crystals, our DFT code and VASP agreed within 0.05 eV on a centre and 1 point on a share nine times in ten, but another choice of orbitals often changes a share by 10 to 60% of itself, and typically moves a centre by 0.1 eV, or by 0.3 for an early metal's d and 0.7 for a metal's p."}, "notes": ["Our DFT code projects the states on free atoms' orbitals, made orthogonal by Löwdin's method, and our own script averages over energy, so counts and shares are approximate.", "A shell's centre is the mean energy of the middle 80% of its filled states, over all its element's atoms, and its marks are the means around their 10% and 90% points. Its count includes its share of the bonds, so a formally empty shell has one too.", "Energies are from the Fermi level, and states are counted down to −12 eV. A shell may have gaps between its marks, so its centre is a mean and needn't be a level. Weight in a distant band can pull a mark far out, and the centre too.", "Densities of states are of both spins, and are converged to about 5%, except beside narrow peaks and in dips. Those at the Fermi level are averaged over about 0.1 eV, so beside a steep edge they take in its tail.", "The rest of the states lies in shells that aren't named, such as most elements' outer s, or in no orbital, as between the atoms. Most metals' empty p shells aren't projected on, so their neighbours' counts and shares take in part of that weight.", "These states are calculated without spin–orbit coupling, which would split Ir 5d.", "The remaining notes are on the crystal's structure and ground state.", "r²SCAN puts the magnetic metals Cr, Fe and Co too low in energy beside many of their compounds, so one that has been made can seem unstable, most of all where that element is among its competing phases.", "r²SCAN can give a metal moments that are too large, or that the real one lacks, and can choose the wrong order."], "values": {"filled_shells": {"Mn 3d": {"electrons_per_atom": 5.6, "centre_eV": -2.99, "lower_mark_eV": -5.5, "upper_mark_eV": -1.0}, "Fe 3d": {"electrons_per_atom": 6.5, "centre_eV": -3.53, "lower_mark_eV": -5.9, "upper_mark_eV": -1.0}, "Ir 5d": {"electrons_per_atom": 7.9, "centre_eV": -3.53, "lower_mark_eV": -6.3, "upper_mark_eV": -0.8}}, "states_at_the_fermi_level_per_eV_per_atom": 0.85, "mean_states_per_eV_per_atom_in_ranges_from_the_fermi_level": {"−1.5 to 0 eV": 1.07, "−0.3 to 0 eV": 0.9, "0 to 0.3 eV": 0.84, "0 to 1.5 eV": 0.8}, "shares_at_the_fermi_level_percent": {"Ir 5d": 76, "Mn 3d": 8, "Fe 3d": 7, "the rest": 9}, "states_at_the_fermi_level_per_eV_per_atom_of_its_element": {"Mn 3d": 0.52, "Fe 3d": 0.49, "Ir 5d": 0.86}}, "structure": {"cell": {"a": 3.816, "c": 7.617}, "sites": [["Mn", "1a", 0, 0, 0], ["Fe", "1b", 0, 0, 0.5], ["Ir", "1c", 0.5, 0.5, 0], ["Ir", "1d", 0.5, 0.5, 0.5], ["Ir", "4i", 0, 0.5, 0.2517]], "relaxed_in": "r²SCAN", "starting_structure": "a calculated one from the Alexandria database"}, "ground_state": {"method": "r²SCAN", "program": "our DFT code", "energy_above_hull_meV_per_atom": 22, "magnetic_order": "ferrimagnetic"}, "notes_on_the_results": {"notes": ["Within 1.5 eV of the Fermi level the density of states, per eV and atom and averaged over about 0.1 eV, is highest (1.22) at −0.95 eV. Within 1.5 eV of the Fermi level it is lowest (0.64) at +0.85 eV."]}, "run_times": {"this_property": ["Our DFT code, r²SCAN single point with density of states (8 atoms, 405 k-points, 2,601-point k-mesh for the density of states, spin-polarised): 31 s on 16 vCPUs (AMD EPYC)."]}}